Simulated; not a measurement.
{"formula": "Sr4HfTi3O12", "space_group": "Cmmm", "property": "Seebeck coefficient against doping and temperature", "of": {"carriers": "holes"}, "method": {"name": "Boltzmann equation at a constant relaxation time, on r²SCAN's bands with spin–orbit coupling", "program": "The DFT code and BoltzTraP2 26.3.1", "known_error": "In our only tests with gaps over 1 eV in r²SCAN, on three oxides and TiCoSb, whose gaps reach 2.2 eV, it fell short of all 14 measured coefficients, typically by a third."}, "notes": ["BoltzTraP2 interpolated the bands from 240 k-points that symmetry leaves distinct, and misses further points near the edges by about 2 meV.", "Each mass is that of one parabolic band with as many holes and the same conductivity or Seebeck coefficient.", "The values without an axis are for grains of all orientations side by side.", "While one sign of carrier conducts, the coefficient depends on how the relaxation time changes with energy, and not on its length. The second set of values has scattering in proportion to the density of states, which in doped crystals missed measurements by more, nearly always falling short, and sometimes had the wrong sign.", "Doping only moves the Fermi level in the static crystal's bands, which is crude at 10²¹ per cm³. Phonon drag and polarons are left out, and whether the crystal can be so doped or so heated isn't calculated.", "The remaining notes are on the crystal's structure and ground state.", "The gap in r²SCAN is typically 20 to 30% too narrow, by our tests."], "caution": "Some of these results are doubtful; see the notes after them.", "structure": {"cell": {"a": 7.921, "b": 15.817, "c": 3.978}, "sites": [["Sr", "8p", 0.2419, 0.1278, 0], ["Hf", "2c", 0.5, 0, 0.5], ["Ti", "2d", 0, 0, 0.5], ["Ti", "4j", 0, 0.2493, 0.5], ["O", "2a", 0, 0, 0], ["O", "2b", 0.5, 0, 0], ["O", "4f", 0.25, 0.25, 0.5], ["O", "4h", 0.2417, 0, 0.5], ["O", "4i", 0, 0.2466, 0], ["O", "4j", 0, 0.1249, 0.5], ["O", "4j", 0, 0.3696, 0.5]], "relaxed_in": "r²SCAN", "starting_structure": "a calculated one from the Materials Project"}, "values": {"net_doping_per_cm3": [1e+18, 1e+19, 1e+20, 1e+21], "seebeck_coefficient_microvolt_per_K": {"300 K": [722, 524, 328, 149], "600 K": [804, 606, 408, 214], "900 K": [844, 646, 447, 250]}, "seebeck_coefficient_with_scattering_by_density_of_states_microvolt_per_K": {"300 K": [653, 456, 266, 118], "600 K": [772, 574, 378, 196], "900 K": [821, 623, 425, 232]}, "seebeck_coefficient_by_axis_microvolt_per_K": {"a": {"300 K": [733, 534, 338, 159], "600 K": [816, 618, 420, 225], "900 K": [849, 651, 453, 254]}, "b": {"300 K": [703, 505, 309, 129], "600 K": [786, 588, 390, 199], "900 K": [834, 636, 438, 244]}, "c": {"300 K": [729, 531, 335, 153], "600 K": [806, 607, 409, 214], "900 K": [844, 646, 448, 251]}}, "conductivity_over_relaxation_time_1e18_per_ohm_m_s": {"300 K": [0.013, 0.13, 1.3, 12], "600 K": [0.012, 0.12, 1.2, 12], "900 K": [0.011, 0.11, 1.1, 11]}, "conductivity_over_relaxation_time_by_axis_1e18_per_ohm_m_s": {"a": {"300 K": [0.012, 0.12, 1.2, 11], "600 K": [0.012, 0.12, 1.2, 12], "900 K": [0.012, 0.12, 1.2, 12]}, "b": {"300 K": [0.011, 0.11, 1.1, 9.4], "600 K": [0.0088, 0.088, 0.87, 8.1], "900 K": [0.0079, 0.079, 0.79, 7.6]}, "c": {"300 K": [0.015, 0.15, 1.5, 15], "600 K": [0.015, 0.15, 1.5, 15], "900 K": [0.014, 0.14, 1.4, 14]}}, "fermi_level_below_the_valence_band_top_eV": {"300 K": [-0.14, -0.09, -0.02, 0.06], "600 K": [-0.35, -0.23, -0.11, 0.02], "900 K": [-0.58, -0.4, -0.22, -0.03]}, "conductivity_mass_in_electron_masses": {"300 K": [2.2, 2.2, 2.2, 2.4], "600 K": [2.4, 2.4, 2.4, 2.4], "900 K": [2.5, 2.5, 2.5, 2.5]}, "seebeck_mass_in_electron_masses": {"300 K": [5.9, 5.9, 5.9, 6.0], "600 K": [5.5, 5.6, 5.5, 5.4], "900 K": [5.0, 5.0, 5.0, 4.9]}, "highest_power_factor_over_relaxation_time_1e10_W_per_m_K2_s": {"300 K": 26, "600 K": 53, "900 K": 70}, "doping_at_that_power_factor_per_cm3": {"300 K": 1e+21, "600 K": 1e+21, "900 K": 1e+21}, "seebeck_coefficient_at_that_power_factor_microvolt_per_K": {"300 K": 149, "600 K": 214, "900 K": 250}, "gap_of_these_bands_eV": 2.29}, "ground_state": {"method": "r²SCAN", "program": "dft", "energy_above_hull_meV_per_atom": 22, "magnetic_order": "none"}, "notes_on_the_results": {"notes": ["The bands have a gap of 2.29 eV, against a gap of 2.30 eV without spin–orbit coupling.", "Within 0.3 eV of their top, the valence bands have maxima at the zone-boundary point k = (0, 1, 0.5) (one valley, shared by 2 bands), at the zone-boundary point k = (0, 1, 0.5) (one valley, 0.02 eV lower), at the zone-boundary point k = (0, 0, 0.5) (one valley, shared by 2 bands, 0.07 eV lower), at the zone-boundary point k = (0, 1, 0.5) (one valley, 0.09 eV lower) and further off at other points. Here k is in the reciprocal axes of the conventional cell. Valleys with a barrier of under 15 meV between them count as one.", "The highest power factor is sought among the dopings of 10¹⁷ to 10²¹ per cm³ that give the coefficient the carriers' own sign, and leave the Fermi level within 0.5 eV of the gap. At 300, 600 and 900 K it is still rising at one of those limits."]}, "run_times": {"this_property": ["r²SCAN+SOC single point with band energies, 3 runs (20 atoms, 32 k-points): from 25 s (bands at 36 k-points) to 84 s (bands at 173 k-points) on 16 vCPUs (Intel Xeon), summing to 2.5 min.", "BoltzTraP2, band interpolation and Boltzmann transport (20 atoms, 16 bands, 240 irreducible k-points): 5 s on 4 vCPUs (Intel Xeon).", "BoltzTraP2, band interpolation and search for valleys (20 atoms, 16 bands, 240 irreducible k-points): 2 s on 4 vCPUs (Intel Xeon).", "Together these used 41 vCPU-minutes."]}}